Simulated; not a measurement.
{"material": "amorphous Si₇₉Al₁₁Zn₁₀ oxide", "nominal_atomic_percent": {"Al": 3.87, "O": 64.85, "Si": 27.77, "Zn": 3.51}, "how_its_cells_were_made": "The learned potential PET-MAD-S 1.6 cooled 6 melts of about 101 atoms (starting temperature 3900 to 4500 K) at 85 to 99 K/ps, with its pressure corrected to DFT's, to 45% of their starting temperature, and then to 300 K in a few ps. VASP, in r²SCAN+rVV10 without spin, then relaxed each glass's atoms and volume at 0 K. Springs kept the hot anions from pairing. So fast a quench leaves more disorder than a real glass has, and the composition may really crystallise or unmix.", "cell": "Number 5 of 6. One cell's values scatter about the glass's.", "atoms_in_the_cell": {"Al": 4, "O": 66, "Si": 28, "Zn": 4}, "structure": {"method": "A learned potential's quench, last relaxed in r²SCAN+rVV10 by our DFT code.", "cubic_cell_side_angstrom": 11.446, "positions_angstrom": {"Al": [[2.22, 1.62, 4.55], [5.69, 9.84, 2.56], [5.87, 1.59, 7.72], [2.9, 8.86, 3.28]], "O": [[4.74, 2.89, 7.07], [11.1, 10.62, 8.04], [5.32, 3.36, 4.56], [0.68, 1.8, 11.08], [4.6, 0.79, 10.76], [9.85, 8.62, 7.01], [6.97, 1.3, 6.42], [3.11, 7.4, 4.23], [0.41, 7.41, 4.19], [6.48, 7.38, 7.72], [8.61, 4.36, 1.8], [4.42, 0.54, 8.11], [4.27, 4.66, 2.53], [1.14, 7.47, 11.26], [0.51, 1.1, 4.18], [6.56, 8.39, 3.0], [9.3, 1.04, 7.6], [7.54, 8.43, 11.09], [1.09, 4.92, 4.42], [2.2, 11.44, 9.75], [1.95, 2.88, 5.82], [5.69, 7.17, 5.14], [8.96, 6.25, 10.55], [6.94, 0.96, 0.44], [7.99, 1.94, 2.55], [0.85, 9.02, 6.28], [5.45, 2.33, 2.12], [3.13, 2.36, 3.32], [10.31, 9.52, 4.6], [10.1, 4.13, 9.19], [0.39, 8.24, 8.8], [9.32, 1.18, 4.96], [4.01, 7.55, 6.74], [0.78, 5.7, 9.41], [10.85, 3.17, 5.49], [8.08, 8.1, 5.18], [8.33, 10.55, 6.05], [7.73, 6.03, 3.67], [10.36, 2.72, 2.98], [6.06, 5.0, 6.75], [3.08, 0.53, 5.6], [1.35, 9.76, 3.73], [5.06, 8.25, 10.16], [5.45, 9.65, 0.87], [1.43, 6.11, 2.04], [4.96, 5.8, 9.19], [10.4, 5.68, 3.1], [10.91, 0.04, 1.23], [10.09, 0.46, 10.13], [9.69, 2.32, 0.5], [6.41, 11.37, 2.89], [6.61, 1.63, 9.28], [3.8, 5.15, 5.61], [2.74, 8.37, 1.66], [9.92, 6.18, 8.05], [8.77, 7.0, 1.51], [0.32, 1.58, 8.46], [2.82, 7.34, 9.25], [6.55, 6.08, 0.25], [6.46, 10.53, 10.05], [0.6, 4.77, 7.08], [2.77, 2.23, 9.21], [7.49, 5.09, 8.79], [4.24, 9.91, 3.58], [3.56, 6.4, 0.11], [5.62, 9.68, 6.38]], "Si": [[1.27, 7.22, 9.67], [4.5, 3.18, 3.12], [7.9, 6.93, 0.13], [0.78, 3.99, 5.7], [6.65, 1.24, 2.02], [6.23, 0.64, 10.49], [9.11, 9.21, 5.7], [6.13, 9.21, 10.95], [3.63, 0.75, 9.5], [10.57, 2.01, 4.41], [0.37, 8.9, 4.74], [10.47, 0.56, 8.56], [3.98, 6.72, 5.34], [9.15, 2.84, 1.92], [11.29, 9.1, 7.58], [8.44, 0.7, 6.25], [10.68, 1.11, 0.07], [8.9, 5.76, 2.54], [2.21, 7.06, 0.95], [7.06, 7.43, 4.14], [0.51, 6.02, 3.38], [4.15, 6.94, 10.06], [6.21, 5.81, 8.15], [9.01, 5.4, 9.2], [5.53, 8.15, 6.66], [4.99, 4.06, 5.97], [1.37, 1.45, 9.68], [11.15, 5.12, 8.36]], "Zn": [[0.32, 11.13, 2.77], [4.41, 10.71, 5.37], [5.25, 5.45, 1.27], [3.05, 1.84, 7.1]]}}, "density": {"method": "The volume that VASP's r²SCAN+rVV10 gave after the learned potential's quench.", "known_error": "It was 4% from the measured density (root mean square) in 45 oxide glasses and dense films.", "g_per_cm3": 2.45}, "thermal_conductivity": {"method": "Calculated by the harmonic theory of Allen and Feldman, in r²SCAN+rVV10 without spin, by our plane-wave PAW DFT code. That relaxed the cell's atoms again at its volume, to 0.003 eV/Å, and found its force constants by perturbation theory, at 500 eV and Γ. They were interpolated to 4×4×4 wavevectors, with the long-ranged forces of the Born charges. A mode's diffusivity sums its couplings to the others by the heat flux, and we gave that sum's delta function a Gaussian's standard deviation of 1.4 meV, which is four spacings of the lower half of the modes. The modes have Bose–Einstein statistics, and the structure is frozen at every temperature. Anharmonicity, the long free paths of sound waves, any electrons' heat and a film's interfaces are left out.", "known_error": "It usually reads low, and it failed its check on films. For about 55 bulk oxide glasses at room temperature, it gave a median 0.8 of the measured value, and 0.65 to 1.1 for eight in ten. About a quarter of those were measured as diffusivities, which we multiplied by our own heat capacities. For 19 oxide and nitride films the median was 0.8 too, but that range was 0.5 to 1.6, and it predicted the changes between one laboratory's films no better than assuming none. In–Zn and In–Ga–Zn oxides read 0.45 to 0.75, and no oxide of Hf or Zr could be checked. Other temperatures are nearly unchecked, and the cold values can be much lower still, as Si₃N₄'s was at 100 K.", "at_300_k_w_per_m_k": 0.875, "along_x_y_and_z_at_300_k_w_per_m_k": [0.928, 0.704, 0.994], "by_temperature_w_per_m_k": {"100 K": 0.454, "150 K": 0.616, "200 K": 0.73, "250 K": 0.813, "300 K": 0.875, "400 K": 0.961, "500 K": 1.01, "600 K": 1.05}}, "dielectric_response": {"method": "Perturbation theory in r²SCAN+rVV10 by our DFT code, on a shifted 2×2×2 mesh, with the ions' part from the harmonic modes at Γ. One soft mode can dominate that part in a cell.", "known_error": "These weren't themselves checked against measurements. In 356 oxide cells both constants were a median 2% above those of a method in VASP, whose static constant erred by about 25% against measured oxides. That one was 1.6 to 1.8 times too high for five of nine films with much La or Zr, and only 0.4 to 0.6 of the four highest measured constants, those of Nb₂O₅, SrTa₂O₆, LaLuO₃ and a bismuth borate.", "electronic_dielectric_constant": 2.25, "static_dielectric_constant": 4.32, "mean_born_charges_e": {"Al": 2.58, "O": -1.61, "Si": 3.15, "Zn": 1.88}}, "run_times": ["r²SCAN+rVV10 relaxation, perturbation theory with a field and Allen–Feldman sums in our DFT code (102 atoms): 462 s on 16 vCPUs (AMD EPYC)."]}